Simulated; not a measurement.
{"formula": "Ba2PtIrN2", "space_group": "Pmmm", "property": "plasma frequency and Fermi velocity", "method": {"name": "r²SCAN", "program": "The DFT code and BoltzTraP2 26.3.1", "known_error": "In our tests on 28 metals, its plasma frequencies missed the measured ones by 13% in the median and were mostly too high, most of all in the magnets Fe and FeSn, at 1.7 and 2.6 times the measured."}, "notes": ["BoltzTraP2 interpolated the bands from 294 irreducible k-points. The sums over the Fermi surface are at 300 K, without spin–orbit coupling. The plasma frequency is Drude's, unscreened. All electrons are taken to have one mean free path λ, which isn't calculated. Correlations that make electrons heavier are left out."], "caution": "The crystal's structure or ground state is in some doubt; see the notes after the results.", "values": {"plasma_frequency_eV": 4.69, "rms_fermi_velocity_1e5_m_per_s": 7.86, "resistivity_times_mean_free_path_1e-16_ohm_m2": 18.0, "lowest_plasma_frequency_eV": 1.71, "highest_plasma_frequency_eV": 5.85, "resistivity_times_mean_free_path_along_best_axis_1e-16_ohm_m2": 12.5, "resistivity_times_mean_free_path_along_worst_axis_1e-16_ohm_m2": 110}, "structure": {"cell": {"a": 3.786, "b": 3.844, "c": 8.588}, "sites": [["Ba", "2q", 0, 0, 0.2539], ["Pt", "1f", 0.5, 0.5, 0], ["Ir", "1h", 0.5, 0.5, 0.5], ["N", "1b", 0.5, 0, 0], ["N", "1g", 0, 0.5, 0.5]], "relaxed_in": "r²SCAN", "starting_structure": "a calculated one from the Open Quantum Materials Database"}, "ground_state": {"method": "r²SCAN", "program": "dft", "energy_above_hull_meV_per_atom": 57, "magnetic_order": "none"}, "notes_on_the_results": {"notes": ["The plasma frequency is 5.85 eV along a, 5.36 along b and 1.71 along c, with a root mean square of 4.69. On their own k-mesh, these sums have 0.28 states per eV and atom at the Fermi level.", "The resistivity times λ is 12.5 × 10⁻¹⁶ Ω m² along a, 12.9 along b and 110 along c, with a harmonic mean of 18.0.", "The remaining notes are on the crystal's structure and ground state.", "The crystal lies 57 meV per atom above another structure of this formula, one from our own calculations in space group I4/mmm."]}, "run_times": {"this_property": ["r²SCAN single point with band energies (6 atoms, 360 k-points, bands at 115 k-points): 16 s on 4 vCPUs (AMD EPYC).", "r²SCAN single point with band energies, 2 runs (6 atoms, 360 k-points): 11 s (bands at 294 k-points) and 12 s (bands at 320 k-points) on 16 vCPUs (AMD EPYC).", "BoltzTraP2, band interpolation and Boltzmann transport, 2 runs (6 atoms, 4 bands): 9 s (115 irreducible k-points) and 9 s (294 irreducible k-points) on 4 vCPUs (Intel Xeon).", "Together these used 8.4 vCPU-minutes."]}}